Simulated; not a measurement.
{"formula": "Mg7Zn5", "space_group": "C2/m", "property": "relaxed structure and formation energy", "method": {"name": "r²SCAN", "program": "dft", "known_error": "On alloys and other crystals with few anions or none in our tests, it missed measured formation enthalpies by 0.05 eV per atom and volumes by 1.5% on average. Its competing phases and elements may have used any of our builds. Put on one zero, their energies agreed within 0.13 meV per atom in nine of ten, but about one magnetic run in fifty ended in another state."}, "notes": ["A learned potential took the relaxation's first steps, and DFT finished it. No distortion of lower symmetry was looked for, except any that an order of spins or orbitals brings, so the crystal may be unstable against one.", "The hull is built from a list of measured and predicted phases of these elements, in the same method. Most of those were relaxed by a learned potential and then loosely by DFT, which in a few left the potential's cell as it was.", "The states at the Fermi level are averaged over about 0.1 eV.", "A label such as Mg1 counts that element's sites, in the structure's order.", "The formation energy is relative to hcp Mg and hcp Zn.", "Our list of phases has no other structure of this formula, so none was compared."], "structure": {"cell": {"a": 10.151, "b": 4.583, "c": 9.516, "beta": 94.11}, "sites": [["Mg", "2a", 0, 0, 0], ["Mg", "4i", 0.1784, 0, 0.7541], ["Mg", "4i", 0.3473, 0, 0.4963], ["Mg", "4i", 0.4796, 0, 0.7907], ["Zn", "2c", 0, 0, 0.5], ["Zn", "4i", 0.146, 0, 0.2876], ["Zn", "4i", 0.2846, 0, 0.0541]], "relaxed_in": "r²SCAN", "before_relaxation": {"source": "a calculated one from the Alexandria database", "space_group": "C2/m", "cell": {"a": 10.098, "b": 4.688, "c": 9.657, "beta": 93.64}, "sites": [["Mg", "2a", 0, 0, 0], ["Mg", "4i", 0.1734, 0, 0.7532], ["Mg", "4i", 0.3474, 0, 0.4971], ["Mg", "4i", 0.4754, 0, 0.7949], ["Zn", "2c", 0, 0, 0.5], ["Zn", "4i", 0.1487, 0, 0.2849], ["Zn", "4i", 0.2891, 0, 0.0503]]}}, "values": {"formation_energy_eV_per_atom": -0.041, "energy_above_hull_meV_per_atom": 62, "cohesive_energy_eV_per_atom": 1.65, "band_gap_eV": 0.0, "states_at_fermi_level_per_eV_per_atom": 0.28, "unenhanced_sommerfeld_coefficient_mJ_per_K2_per_mol_of_atoms": 0.66, "density_g_per_cm3": 3.74, "volume_Å3_per_atom": 18.4, "magnetic_order": "none", "dimensions_of_bonding": 3, "is_polar": false, "nearest_neighbours_Å": {"Zn–Zn": 2.59, "Mg–Zn": 2.7}, "neighbours": {"Mg1": "8 Zn (2 at 2.90, 2 at 3.02 and 4 at 3.23 Å) and 6 Mg (4 at 3.03 and 2 at 3.06 Å)", "Mg2": "7 Zn at 2.92 to 3.29 Å and 7 Mg at 3.05 to 3.30 Å", "Mg3": "5 Zn (1 at 2.75, 2 at 2.77 and 2 at 3.08 Å) and 8 Mg at 3.02 to 3.35 Å", "Mg4": "4 Zn (2 at 2.70, 1 at 2.72 and 1 at 3.30 Å) and 7 Mg at 3.02 to 3.35 Å", "Zn1": "2 Zn at 2.59 Å and 6 Mg (4 at 2.77 and 2 at 2.92 Å)", "Zn2": "2 Zn at 2.59 and 2.71 Å and 9 Mg at 2.70 to 3.29 Å", "Zn3": "3 Zn (2 at 2.59 and 1 at 2.71 Å) and 8 Mg at 2.72 to 3.30 Å"}, "lowest_mixture_of_other_formulas": [{"formula": "MgZn2", "space_group": "P6_3/mmc", "share_of_atoms": 0.625, "formation_energy_eV_per_atom": -0.165, "structure_is_from": "the Materials Project"}, {"formula": "Mg", "share_of_atoms": 0.375}], "energy_above_that_mixture_meV_per_atom": 62}, "notes_on_the_results": {"notes": ["The relaxed crystal is itself among the listed phases, one from Alexandria.", "No lower state came from starting with parallel spins."]}, "run_times": {"relaxation_and_ground_state": ["The learned potential PET-MAD, first guess at the structure, which DFT may not use (12 atoms): 15 s on 4 vCPUs (AMD EPYC).", "r²SCAN single point, 2 runs (12 atoms): 9 s (144 k-points, light settings) and 14 s (50 k-points, spin-polarised) on 4 vCPUs (AMD EPYC).", "r²SCAN single point, 3 runs (12 atoms): from 8 s (144 k-points, spin-polarised, light settings) to 11 s (432 k-points) on 16 vCPUs (AMD EPYC), summing to 28 s.", "r²SCAN relaxation, 2 runs (12 atoms, 7 steps): 16 s (180 k-points) and 28 s (432 k-points) on 16 vCPUs (AMD EPYC).", "r²SCAN single point with band energies (12 atoms, 192 k-points, bands at 287 k-points): 15 s on 16 vCPUs (Intel Xeon).", "Together these used 26 vCPU-minutes."]}}